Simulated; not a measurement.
{"subject": "Segregation of As in place of Si to the Σ3 (111)[1-10] symmetric tilt boundary of NiSi2 (fluorite)", "series": ["Guests in place of Si at the Σ3 (111)[1-10] symmetric tilt boundary of NiSi2 (fluorite), in which the guest changes", "As in place of Si at the grain boundaries of NiSi2 (fluorite), in which the boundary changes"], "method": "Plane-wave PAW r²SCAN, at a cutoff of 480 eV, with no spin–orbit coupling, zero-point energy or entropy. The periodic cell has 210 sites and one guest for every 0.88 nm² of the boundary, 10.1 Å from its images. Its size is fixed, and its second boundary, whose atoms are held, is 16.4 Å away. The learned potential PET-MAD proposed forms at the boundary from 24 starts. r²SCAN relaxed 2 of those forms, mostly the likeliest to be lowest. The perfect crystal, in a cell of 96 sites, was searched likewise. Throughout, the perfect crystal included, the guest replaces one Si atom. It may prefer another sort of site, which isn't compared here. A guest beside a vacancy wasn't tried, and a large one may lie lower there. Relaxations ran to 0.015 eV/Å, looser than the program's default, on 4 k-points with a Gaussian smearing of 0.25 eV. Each energy is a single point on 21 k-points, at a smearing of 0.15 eV, with a search for lower electronic states, extrapolated to no smearing. In those the program solves a few k-points and interpolates to the rest, which isn't its default, and the search's trials take a coarser mesh. The other cells' meshes are about as dense. The other methods are such single points on r²SCAN's lowest structures, scaled to their own volume of NiSi2: PBEsol (360 eV, lengths × 1.0007) and RPBE (360 eV, lengths × 1.0174). Neighbours are an element's atoms up to 1.25 times as far as its nearest. A segregation energy is a form's energy less that of the guest's lowest form in the perfect crystal, so a negative one means that the boundary binds it. Whether the guest would dissolve or precipitate isn't tested.", "known_errors": "In our tests on 6 cases in conducting compounds, twice the area moved the lowest segregation energy by 0.03 eV on average (3% of the mean size, and at most 0.05 eV), and the change in the work of separation by 0.02 eV on average (2% of the mean size, and at most 0.03 eV). Harder searches on other potentials found a form over 0.05 eV lower, in the bulk or at the boundary, in 1 of 20 random cases, and on the faces in 1 of 20. The wider cells were of NiAl, RuAl and TiN, the searches were in those, ZrN and TaN, and neither had a silicide or an antisite. ", "lab_check": "Too few measurements could be compared to pass or fail our segregation energies in conducting compounds. Against the only one, a loosely measured free energy in NiAl, r²SCAN bound the guest too strongly, by 438% of the measured size.", "clean_boundary": {"method": "r²SCAN", "crystal": "fluorite", "sigma": 3, "disorientation_deg": 60.0, "energy_J_m2": 0.639, "excess_volume_A": 0.82, "work_of_separation_J_m2": 1.59, "roomiest_hole_radius_A": 2.51, "roomiest_hole_radius_in_the_bulk_A": 2.33, "repeat_in_coincidence_cells": 1, "found_by": "A search of 7,980 trials on interatomic potentials, ranked by the learned PET-MAD, varied the grains' slide, the boundary's number of atoms and its repeat, at the crystal's composition. r²SCAN relaxed the lowest candidates, and this is the lowest of those that ended soundly, or the simplest that ties with it."}, "in_the_perfect_crystal": [{"form": "in place of Si", "r²SCAN": {"site_without_the_guest": {"neighbours": "4 Ni at a mean 2.33 Å and 6 Si at a mean 2.69 Å", "Voronoi_volume_A3": 14.0}, "guest_to_neighbours_A": {"Ni": [2.41, 2.41, 2.41, 2.41], "Si": [2.75, 2.75, 2.75, 2.75, 2.75, 2.75]}, "guest_Voronoi_volume_A3": 15.2, "largest_move_of_the_host_A": 0.08, "guest_Bader_charge_e": -0.15}}], "at_the_boundary": [{"form": "in place of Si, 1.2 Å from the plane (the roomiest site)", "such_places_per_nm2": 15.92, "r²SCAN": {"site_without_the_guest": {"neighbours": "3 Ni at a mean 2.37 Å and 4 Si at a mean 2.58 Å", "Voronoi_volume_A3": 17.7}, "guest_to_neighbours_A": {"Si": [2.41, 2.78, 2.79, 2.79], "Ni": [2.41, 2.41, 2.41]}, "guest_Voronoi_volume_A3": 19.3, "largest_move_of_the_host_A": 0.14, "guest_Bader_charge_e": -0.34, "segregation_energy_eV": -1.09}}, {"form": "in place of Si, 2.7 Å from the plane (the tightest site)", "such_places_per_nm2": 15.92, "r²SCAN": {"site_without_the_guest": {"neighbours": "4 Ni at a mean 2.32 Å and 6 Si at a mean 2.70 Å", "Voronoi_volume_A3": 13.9}, "guest_to_neighbours_A": {"Ni": [2.3, 2.3, 2.3, 2.49], "Si": [2.73, 2.74, 2.74, 2.8, 2.8, 2.81]}, "guest_Voronoi_volume_A3": 14.8, "largest_move_of_the_host_A": 0.12, "guest_Bader_charge_e": -0.14, "segregation_energy_eV": 0.09}}], "lowest_form": {"segregation_energy_eV": {"r²SCAN": -1.09, "PBEsol": -0.93, "RPBE": -0.86}, "agreement": "The methods agree on the sign. In r²SCAN, PBEsol and RPBE the boundary binds the guest. They span 0.23 eV, or 21% of the largest."}, "cohesion": {"method": "The cell is parted at the weakest cut that was found for the clean boundary (others may be as weak) by 13 Å of vacuum, with a dipole correction, and relaxed. The change in the work of separation is the guest's energy on the faces less that in its lowest form at the boundary (Rice and Wang's measure), so a positive one strengthens it and a negative one embrittles it. This is ideal brittle parting, with no plasticity, and it matters only as far as the guest gathers there. r²SCAN relaxed 2 of the potential's forms on the faces.", "lab_check": "Too few measurements could be compared to pass or fail our changes to cohesion in conducting compounds. r²SCAN had the right sign for 0 of 2 guests that mechanical tests find to strengthen NiAl's boundaries, or for 2 of 2 with the guest left where the cut finds it. No other compound was checked.", "with_the_guest_in_its_lowest_form_on_or_just_under_either_face": {"form": "in place of Si, 0.3 Å beyond the outermost plane of a face that ends in Si", "r²SCAN": {"site_without_the_guest": {"neighbours": "3 Ni at a mean 2.31 Å and 3 Si at a mean 2.60 Å"}, "guest_to_neighbours_A": {"Ni": [2.42, 2.42, 2.42], "Si": [2.76, 2.76, 2.76]}, "largest_move_of_the_host_A": 0.02, "guest_Bader_charge_e": -0.11, "change_in_work_function_eV": 0.0, "segregation_energy_eV": -1.21}, "change_in_work_of_separation_eV_per_guest": {"r²SCAN": -0.12, "PBEsol": -0.07, "RPBE": -0.11}, "at_this_coverage": {"r²SCAN": {"J_m2": -0.02, "percent_of_the_clean_work": -1.4}}, "agreement": "The methods agree on the sign. In r²SCAN, PBEsol and RPBE it lowers the work of separation of the boundary. They span 0.05 eV, or 42% of the largest."}, "with_the_guest_left_where_that_cut_finds_it": "the same form"}, "structure": {"about": "The lowest form at the boundary, relaxed in r²SCAN, in Å, from the guest outwards. The boundary is normal to z.", "cell": [[9.521, -3.298, 0.0], [7.617, 6.597, 0.0], [0.0, 0.0, 32.734]], "atoms": "As 0.00 0.00 0.00; Si 0.00 0.00 2.41; Ni 1.89 1.09 -1.02; Ni -1.89 1.09 -1.02; Ni 0.00 -2.19 -1.02; Si 0.00 2.23 -1.67; Si 1.93 -1.12 -1.67; Si -1.93 -1.12 -1.67; Si 1.90 3.30 -0.13; Si 3.81 0.00 -0.13; Si -3.81 0.00 -0.14; Si -1.90 3.30 -0.14; Si -1.91 -3.30 -0.14; Si 1.91 -3.30 -0.14; Ni -1.90 1.10 3.17; Ni 1.91 1.10 3.17; Ni 0.00 -2.20 3.17; Si 0.00 -2.18 -3.25; Si -1.89 1.09 -3.25; Si 1.89 1.10 -3.25; Si 0.00 2.21 3.76; Si -1.92 -1.11 3.75; Si 1.92 -1.11 3.76; Si -3.80 0.00 2.27; Si -1.90 3.29 2.27; Si 1.90 3.29 2.27; Si -1.90 -3.30 2.27; Si 1.90 -3.29 2.27; Si 3.80 0.00 2.27; Ni 0.00 4.40 -1.02; Ni 3.81 -2.20 -1.02; Ni -3.81 -2.21 -1.02; Ni -1.90 -1.10 -4.08; Ni 1.91 -1.10 -4.08; Ni 0.00 2.20 -4.08; Si 3.80 2.19 -1.58; Si -3.80 2.19 -1.58; Si -0.01 -4.39 -1.58; Si 0.00 0.00 -4.80; Ni 0.00 4.40 3.15; Ni -3.81 -2.20 3.15; Ni 3.81 -2.20 3.15; Si -3.81 -2.20 -3.25; Si 3.81 -2.19 -3.25; Si 0.00 4.40 -3.25; Si -3.81 2.20 3.74; Si 3.81 2.20 3.74; Si 0.00 -4.40 3.73; Si 0.00 -2.20 5.40; Si -1.90 1.11 5.40; Si 1.91 1.11 5.40; Ni 5.71 1.10 -1.01; Ni 0.00 -4.39 -4.04; Ni -3.80 2.20 -4.04; Ni 3.80 2.20 -4.04; Si -5.71 -1.10 -1.59; Si -1.91 -3.30 -4.77; Si 1.91 -3.30 -4.78; Si -3.81 0.00 -4.78; Si 3.82 0.00 -4.77; Si -1.91 3.31 -4.77; Si 1.91 3.30 -4.78; Ni -1.90 -1.10 6.19; Ni 1.91 -1.10 6.19; Ni 0.00 2.20 6.19; Ni 5.71 1.10 3.15; Si 5.71 1.10 -3.24; Si -1.90 -1.09 -6.37; Si 1.91 -1.09 -6.37; Si 0.00 2.21 -6.37; Si -5.71 -1.10 3.73; Si 0.00 0.00 6.91; Si -3.81 -2.20 5.38; Si 3.81 -2.20 5.38; Si 0.00 4.40 5.38; Ni -5.71 -1.10 -4.05; Ni 0.00 0.01 -7.14; Ni 0.00 -4.40 6.19; Ni -3.81 2.20 6.19; Ni 3.82 2.20 6.19; Si 0.00 -4.39 -6.35; Si -3.80 2.21 -6.35; Si 3.81 2.20 -6.35; Si -1.90 -3.30 6.91; Si -3.81 0.00 6.91; Si 1.91 -3.30 6.91; Si -1.90 3.30 6.91; Si 3.81 0.01 6.91; Si 1.91 3.30 6.91; Si 5.72 1.10 5.38; Ni -1.90 -3.30 -7.12; Ni 1.91 -3.30 -7.13; Ni 3.82 0.01 -7.12; Ni -3.81 0.01 -7.13; Ni -1.90 3.31 -7.12; Ni 1.91 3.31 -7.13; Si 0.00 -2.20 -7.89; Si -1.90 1.11 -7.89; Si 1.91 1.11 -7.89; Ni -5.71 -1.10 6.18; Si -5.71 -1.09 -6.36; Si -1.90 -1.09 8.50; Si 1.91 -1.09 8.50; Si 0.00 2.21 8.50; Si -3.81 -2.19 -7.89; Si 3.81 -2.19 -7.89; Si 0.00 4.40 -7.89; Ni 0.00 0.01 9.26; Si 0.00 0.01 -9.48; Si 0.00 -4.39 8.49; Si -3.81 2.21 8.49; Si 3.81 2.21 8.50; Si 5.71 1.11 -7.89; Ni -1.90 -3.29 9.26; Ni -3.81 0.01 9.26; Ni 1.91 -3.29 9.26; Ni 3.81 0.01 9.26; Ni -1.90 3.30 9.26; Ni 1.91 3.31 9.26; Si -1.90 -3.29 -9.47; Si 1.91 -3.29 -9.47; Si -3.81 0.01 -9.47; Si 3.82 0.01 -9.47; Si -1.90 3.31 -9.47; Si 1.91 3.31 -9.47; Si 0.00 -2.19 10.03; Si -1.90 1.11 10.02; Si 1.91 1.11 10.03; Si -5.71 -1.09 8.49; Ni 0.00 -2.19 -10.19; Ni -1.90 1.11 -10.19; Ni 1.91 1.11 -10.19; Si -3.81 -2.19 10.03; Si 3.81 -2.19 10.03; Si 0.00 4.40 10.03; Ni -3.80 -2.19 -10.19; Ni 3.81 -2.19 -10.19; Ni 0.00 4.41 -10.19; Si -1.90 -1.09 -10.99; Si 1.91 -1.09 -10.99; Si 0.01 2.21 -10.99; Si 5.71 1.11 10.03; Si 0.00 0.01 11.61; Ni 5.72 1.11 -10.20; Si 0.01 -4.39 -10.99; Si -3.81 2.21 -10.99; Si 3.81 2.21 -10.99; Si 1.91 -3.29 11.61; Si -1.90 -3.29 11.61; Si -3.81 0.01 11.61; Si 3.81 0.01 11.61; Si 1.91 3.31 11.61; Si -1.90 3.31 11.61; Si -5.71 -1.09 -10.99; Ni 0.00 -2.19 12.33; Ni -1.90 1.11 12.33; Ni 1.91 1.11 12.33; Si 0.01 -2.18 -12.65; Si -1.90 1.12 -12.65; Si 1.91 1.12 -12.65; Ni -3.81 -2.19 12.33; Ni 3.81 -2.19 12.33; Ni 0.00 4.41 12.33; Si -1.90 -1.09 13.13; Si 1.91 -1.09 13.13; Si 0.00 2.21 13.13; Si -3.80 -2.18 -12.65; Si 3.82 -2.18 -12.65; Si 0.01 4.41 -12.65; Ni -1.90 -1.08 -13.22; Ni 1.91 -1.08 -13.22; Ni 0.01 2.21 -13.22; Ni 5.72 1.11 12.33; Si 0.00 -4.39 13.13; Si -3.81 2.21 13.13; Si 3.81 2.21 13.13; Si 5.72 1.12 -12.65; Ni 0.01 -4.38 -13.22; Ni -3.80 2.21 -13.22; Ni 3.82 2.21 -13.22; Si 0.01 0.01 -14.10; Si -5.71 -1.09 13.13; Ni -5.70 -1.08 -13.22; Si -1.90 -3.28 -14.10; Si -3.80 0.01 -14.10; Si 1.91 -3.28 -14.10; Si -1.90 3.31 -14.10; Si 3.82 0.01 -14.10; Si 1.91 3.31 -14.10; Si 0.01 -2.18 14.78; Si -1.90 1.11 14.78; Si 1.91 1.11 14.78; Si -3.80 -2.18 14.78; Si 3.82 -2.18 14.78; Si 0.01 4.41 14.78; Ni -1.90 -1.08 15.36; Ni 1.91 -1.08 15.36; Ni 0.01 2.21 15.36; Si 5.72 1.11 14.78; Ni 0.01 -4.38 15.36; Ni -3.80 2.21 15.36; Ni 3.82 2.21 15.36; Si 0.01 0.01 16.23; Ni -5.70 -1.08 15.36; Si -1.90 -3.28 16.23; Si -3.80 0.01 16.23; Si 1.91 -3.28 16.23; Si -1.90 3.31 16.23; Si 3.82 0.01 16.23; Si 1.91 3.31 16.23"}, "run_times": ["relaxations with the learned potential PET-MAD, which propose the guest's sites, 3 runs (96 to 210 atoms): 118 to 181 s each on 16 vCPUs (AMD EPYC, Intel Xeon).", "r²SCAN relaxation, 2 runs (96 atoms): 52 to 102 s each on 8 vCPUs (AMD EPYC, Intel Xeon).", "r²SCAN single point, with a search for lower electronic states, in the DFT code, 2 runs (96 atoms): 416 to 454 s each on 8 vCPUs (AMD EPYC).", "PBEsol stresses of the perfect crystal, for its lattice, in the DFT code (3 atoms): 6 s on 16 vCPUs (AMD EPYC).", "PBEsol single point, with a search for lower electronic states, in the DFT code, 2 runs (96 atoms): 155 to 158 s each on 8 vCPUs (AMD EPYC).", "RPBE stresses of the perfect crystal, for its lattice, in the DFT code (3 atoms): 6 s on 16 vCPUs (AMD EPYC).", "RPBE single point, with a search for lower electronic states, in the DFT code, 2 runs (96 atoms): 176 to 210 s each on 8 vCPUs (AMD EPYC).", "r²SCAN relaxation, 2 runs (210 atoms): 12 to 20 s each on one H200.", "r²SCAN relaxation, 6 runs (210 atoms): 109 to 684 s each on 16 vCPUs (AMD EPYC, Intel Xeon).", "r²SCAN single point, with a search for lower electronic states, in the DFT code, in which at least one calculation stopped for want of memory (210 atoms): 977 s on 16 vCPUs (AMD EPYC).", "r²SCAN single point, with a search for lower electronic states, in the DFT code, 2 runs (210 atoms): 56 to 86 s each on one H200.", "r²SCAN single point, with a search for lower electronic states, in the DFT code, 2 runs (210 atoms): 1,004 to 1,575 s each on 16 vCPUs (AMD EPYC, Intel Xeon).", "PBEsol single point, with a search for lower electronic states, in the DFT code, 2 runs (210 atoms): 636 to 880 s each on 16 vCPUs (AMD EPYC, Intel Xeon).", "PBEsol single point, with a search for lower electronic states, in the DFT code (210 atoms): 24 s on one H200.", "RPBE single point, with a search for lower electronic states, in the DFT code, 2 runs (210 atoms): 520 to 693 s each on 16 vCPUs (AMD EPYC, Intel Xeon).", "RPBE single point, with a search for lower electronic states, in the DFT code, 2 runs (210 atoms): 28 to 42 s each on one H200.", "r²SCAN single point, with a search for lower electronic states, in the DFT code, 2 runs (210 atoms): 750 to 789 s each on 32 vCPUs (AMD EPYC, Intel Xeon).", "PBEsol single point, with a search for lower electronic states, in the DFT code (210 atoms): 31 s on one H100."]}